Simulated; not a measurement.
{"formula": "AgAsF6", "space_group": "P-31c", "property": "orbital make-up of the electronic states", "method": {"name": "r²SCAN, with Löwdin's projections of the states", "program": "our DFT code", "known_error": "In our tests on 61 crystals, our DFT code and VASP agreed within 0.05 eV on a centre and 1 point on a share nine times in ten, but another choice of orbitals often changes a share by 10 to 60% of itself, and typically moves a centre by 0.1 eV, or by 0.3 for an early metal's d and 0.7 for a metal's p."}, "notes": ["Our DFT code projects the states on free atoms' orbitals, made orthogonal by Löwdin's method, and our own script averages over energy, so counts and shares are approximate.", "A shell's centre is the mean energy of the middle 80% of its filled states, over all its element's atoms, and its marks are the means around their 10% and 90% points. Its count includes its share of the bonds, so a formally empty shell has one too.", "What a shell has below the lowest energy that is counted, as in the 2s bands of N, O and F, is left out, so its count can be short.", "Energies are from the valence-band top, and states are counted down to −12 eV, or −17 for As 4s. A shell may have gaps between its marks, so its centre is a mean and needn't be a level. Weight in a distant band can pull a mark far out, and the centre too.", "The shares of the highest filled and the lowest empty state are means over any states that are degenerate with them. Those within 0.3 eV can differ, since a flatter band nearby can outweigh that state.", "The remaining notes are on the crystal's structure and ground state.", "r²SCAN puts Cu's and Ag's filled d levels too high, so such a compound's gap is typically 1 to 2 eV too narrow, and can close."], "caution": "Some of these results are doubtful; see the notes after them.", "values": {"filled_shells": {"Ag 4d": {"electrons_per_atom": 10.0, "centre_eV": -0.4, "lower_mark_eV": -1.3, "upper_mark_eV": 0.0}, "As 4s": {"electrons_per_atom": 0.6, "centre_eV": -10.9, "lower_mark_eV": -11.0, "upper_mark_eV": -10.8}, "As 4p": {"electrons_per_atom": 0.9, "centre_eV": -7.14, "lower_mark_eV": -7.3, "upper_mark_eV": -6.3}, "F 2p": {"electrons_per_atom": 5.6, "centre_eV": -4.31, "lower_mark_eV": -7.2, "upper_mark_eV": -2.9}}, "shares_within_0.3_eV_of_the_valence_band_top_percent": {"Ag 4d": 89, "F 2p": 10, "the rest": 1}, "shares_within_0.3_eV_of_the_conduction_band_bottom_percent": {"As 4s": 23, "F 2p": 18, "the rest": 59}, "shares_of_the_highest_filled_state_percent": {"Ag 4d": 89, "F 2p": 11, "the rest": 1}, "shares_of_the_lowest_empty_state_percent": {"As 4s": 22, "F 2p": 16, "the rest": 62}}, "structure": {"cell": {"a": 5.153, "c": 9.784}, "sites": [["Ag", "2c", "1/3", "2/3", 0.25], ["As", "2b", 0, 0, 0], ["F", "12i", 0.0349, 0.2918, 0.603]], "relaxed_in": "r²SCAN", "starting_structure": "a calculated one from the Alexandria database"}, "ground_state": {"method": "r²SCAN", "program": "our DFT code", "energy_above_hull_meV_per_atom": 0, "magnetic_order": "none"}, "notes_on_the_results": {"notes": ["The rest of the states lies in shells that aren't named, such as most elements' outer s, or in no orbital, as between the atoms. At the conduction-band bottom it is so large that the named shells are a poor description. Most metals' empty p shells aren't projected on, so their neighbours' counts and shares take in part of that weight."]}, "run_times": {"this_property": ["Our DFT code, r²SCAN single point with density of states (16 atoms, 108 k-points, 1,014-point k-mesh for the density of states): 14 s on 16 vCPUs (AMD EPYC)."]}}